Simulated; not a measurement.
{"formula": "C16H24Br2N4O2S2", "space_group": "P-1", "property": "effective masses", "method": {"name": "r²SCAN+rVV10 without spin–orbit coupling or phonons, as the bare bands' conductivity masses, averaged over each edge's carriers at 300 K", "program": "The DFT code and BoltzTraP2 26.3.1"}, "notes": ["A carrier's mass is the harmonic mean over directions.", "The distance to the next band is the least at one k-point, among the states within 0.1 eV of the edge.", "Values are capped at 50 mₑ. A heavier mass is only rough, and the interpolation's noise can make it far too light.", "Coordinates of k are in the reciprocal axes of the conventional cell.", "The remaining notes are on the crystal's structure and ground state.", "In a crystal of molecules, the gap in r²SCAN+rVV10 was typically 35 to 45% narrower than by G₀W₀ in our tests."], "values": {"electron_mass_mₑ": 4.2, "electron_masses_by_direction_mₑ": {"at 13° from b": 2.6, "at 13° from the normal to the bc plane": 3.4, "normal to the ab plane": 39}, "electron_density_of_states_mass_mₑ": 4.6, "effective_density_of_conduction_states_at_300_K_per_cm3": 2.5e+20, "conduction_bottom_at": "zone-boundary point k = (0.5, 0.5, 0)", "distance_to_the_next_conduction_band_eV": 0.09, "hole_mass_mₑ": 3.7, "hole_masses_by_direction_mₑ": {"at 6° from [10−1]": 2.1, "at 6° from [101]": 3.0, "normal to the ac plane": "over 50"}, "hole_density_of_states_mass_mₑ": 5.1, "effective_density_of_valence_states_at_300_K_per_cm3": 2.9e+20, "valence_top_at": "zone-boundary point k = (0.5, 0, 0)", "distance_to_the_next_valence_band_eV": 0.28}, "structure": {"cell": {"a": 7.216, "b": 8.222, "c": 8.893, "alpha": 74.96, "beta": 85.26, "gamma": 77.22}, "sites": [["C", "2i", 0.0741, 0.1411, 0.4176], ["C", "2i", 0.1061, 0.8341, 0.5125], ["C", "2i", 0.1108, 0.3874, 0.7314], ["C", "2i", 0.1812, 0.9748, 0.4293], ["C", "2i", 0.1644, 0.2185, 0.8451], ["C", "2i", 0.1745, 0.0586, 0.8281], ["C", "2i", 0.2828, 0.9831, 0.0758], ["C", "2i", 0.3709, 0.944, 0.3449], ["H", "2i", 0.015, 0.4804, 0.7848], ["H", "2i", 0.0399, 0.3717, 0.634], ["H", "2i", 0.1339, 0.2507, 0.356], ["H", "2i", 0.1388, 0.0244, 0.7264], ["H", "2i", 0.1898, 0.705, 0.5213], ["H", "2i", 0.2372, 0.4394, 0.6867], ["H", "2i", 0.2452, 0.7975, 0.9613], ["H", "2i", 0.2996, 0.5358, 0.0598], ["H", "2i", 0.3426, 0.5767, 0.88], ["H", "2i", 0.3703, 0.7497, 0.2259], ["H", "2i", 0.4265, 0.0624, 0.3082], ["H", "2i", 0.4744, 0.8452, 0.4199], ["O", "2i", 0.2441, 0.6007, 0.959], ["N", "2i", 0.2396, 0.9282, 0.9568], ["N", "2i", 0.3559, 0.8806, 0.2081], ["S", "2i", 0.2374, 0.2054, 0.0319], ["Br", "2i", 0.4201, 0.4483, 0.3025]], "relaxed_in": "r²SCAN+rVV10", "starting_structure": "a measured one from the Crystallography Open Database"}, "ground_state": {"method": "r²SCAN+rVV10", "program": "dft", "energy_above_hull_meV_per_atom": 158, "magnetic_order": "none"}, "notes_on_the_results": {"notes": ["The valence band comes within 0.02 eV of its top at the zone-boundary point k = (0.5, 0.5, 0) too.", "Holes, whose edge lies at the zone-boundary point k = (0.5, 0, 0): 2.15 mₑ at 6° from [10−1], 2.99 at 6° from [101] and 80 normal to the ac plane, with a harmonic mean of 3.69. Their band comes within 0.02 eV of that edge at the zone-boundary point k = (0.5, 0.5, 0), where the gap counts as direct. Their density-of-states mass, with all bands and valleys, is 5.12 mₑ. At the edge's own wavevector, the next band lies 0.54 eV lower. Among the states within 0.1 eV of the edge, that vertical distance falls to about 0.28 eV.", "The remaining notes are on the crystal's structure and ground state.", "Its volume ends 7% smaller than in the measured structure from which it began. The calculation leaves out thermal and zero-point expansion."], "on_the_method": {"known_error": "We have no test on crystals of molecules or on bands as narrow as its electrons' and holes', whose masses depend strongly on the functional, and whose real carriers often hop as small polarons."}}, "run_times": {"this_property": ["r²SCAN+rVV10 single point with band energies, 5 runs (50 atoms, 24 k-points): from 12 s (bands at 20 k-points) to 37 s (bands at 320 k-points) on 16 vCPUs (AMD EPYC), summing to 2.2 min.", "BoltzTraP2, band interpolation and Boltzmann transport (50 atoms, 6 bands, 333 irreducible k-points): 6 s on 4 vCPUs (AMD EPYC).", "Together these used 36 vCPU-minutes."]}}